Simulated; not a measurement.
{"formula": "LaY3Pd12", "space_group": "P4/mmm", "property": "relaxed structure and formation energy", "method": {"name": "r²SCAN", "program": "dft", "known_error": "On alloys and other crystals with few anions or none in our tests, it missed measured formation enthalpies by 0.05 eV per atom and volumes by 1.5% on average. Its competing phases and elements may have used any of our builds. Put on one zero, their energies agreed within 0.13 meV per atom in nine of ten, but about one magnetic run in fifty ended in another state."}, "notes": ["A learned potential took the relaxation's first steps, and DFT finished it. No distortion of lower symmetry was looked for, except any that an order of spins or orbitals brings, so the crystal may be unstable against one.", "The hull is built from a list of measured and predicted phases of these elements, in the same method. Most of those were relaxed by a learned potential and then loosely by DFT, which in a few left the potential's cell as it was.", "In our tests the cohesive energies of 22 transition metals missed by 0.4 eV per atom on average, and a compound carries its elements' errors in proportion.", "The states at the Fermi level are averaged over about 0.1 eV.", "A label such as Y1 counts that element's sites, in the structure's order.", "The formation energy is relative to double hcp La, hcp Y (ferromagnetic in r²SCAN, unlike the real metal; the moments lower that metal by about 40 meV per Y atom) and fcc Pd (ferromagnetic in r²SCAN, unlike the real metal; the moments lower that metal by about 10 meV per Pd atom).", "Our list of phases has no other structure of this formula, so none was compared."], "values": {"formation_energy_eV_per_atom": -0.867, "energy_above_hull_meV_per_atom": 1, "cohesive_energy_eV_per_atom": 4.96, "band_gap_eV": 0.0, "states_at_fermi_level_per_eV_per_atom": 0.27, "unenhanced_sommerfeld_coefficient_mJ_per_K2_per_mol_of_atoms": 0.63, "density_g_per_cm3": 9.98, "volume_Å3_per_atom": 17.5, "magnetic_order": "none", "dimensions_of_bonding": 3, "is_polar": false, "nearest_neighbours_Å": {"Pd–Pd": 2.89, "Y–Pd": 2.89, "La–Pd": 2.91}, "neighbours": {"La": "12 Pd (4 at 2.91 and 8 at 2.97 Å) [cuboctahedron]", "Y1 and Y2": "12 Pd at 2.89 to 2.91 Å [cuboctahedron]", "Pd1": "4 La at 2.91 Å and 8 Pd at 2.97 Å [cuboctahedron]", "Pd2, Pd3 and Pd5": "8 Pd at 2.89 to 2.91 Å and 4 Y at 2.89 to 2.91 Å [cuboctahedron]", "Pd4": "8 Pd (2 at 2.89, 4 at 2.91 and 2 at 2.97 Å), 2 Y at 2.90 Å and 2 La at 2.97 Å [cuboctahedron]"}, "lowest_mixture_of_other_formulas": [{"formula": "YPd3", "space_group": "Pm-3m", "share_of_atoms": 0.75, "formation_energy_eV_per_atom": -0.883, "structure_is_from": "the Materials Project"}, {"formula": "LaPd3", "space_group": "Pm-3m", "share_of_atoms": 0.25, "formation_energy_eV_per_atom": -0.82, "structure_is_from": "the Materials Project"}], "energy_above_that_mixture_meV_per_atom": 1}, "structure": {"cell": {"a": 4.121, "c": 16.49}, "sites": [["La", "1a", 0, 0, 0], ["Y", "1b", 0, 0, 0.5], ["Y", "2g", 0, 0, 0.2538], ["Pd", "1c", 0.5, 0.5, 0], ["Pd", "1d", 0.5, 0.5, 0.5], ["Pd", "2h", 0.5, 0.5, 0.2526], ["Pd", "4i", 0, 0.5, 0.1299], ["Pd", "4i", 0, 0.5, 0.3765]], "relaxed_in": "r²SCAN", "before_relaxation": {"source": "a calculated one from the Alexandria database", "space_group": "P4/mmm", "cell": {"a": 4.156, "c": 16.659}, "sites": [["La", "1a", 0, 0, 0], ["Y", "1b", 0, 0, 0.5], ["Y", "2g", 0, 0, 0.2537], ["Pd", "1c", 0.5, 0.5, 0], ["Pd", "1d", 0.5, 0.5, 0.5], ["Pd", "2h", 0.5, 0.5, 0.2524], ["Pd", "4i", 0, 0.5, 0.1294], ["Pd", "4i", 0, 0.5, 0.3763]]}}, "notes_on_the_results": {"notes": ["The relaxed crystal is itself among the listed phases, one from Alexandria.", "No lower state came from starting with parallel spins."]}, "run_times": {"relaxation_and_ground_state": ["The learned potential PET-MAD, first guess at the structure, which DFT may not use (16 atoms): 14 s on 4 vCPUs (AMD EPYC).", "r²SCAN single point, 4 runs (16 atoms): from 27 s (144 k-points, light settings) to 51 s (144 k-points, spin-polarised, light settings) on 4 vCPUs (Intel Xeon), summing to 2.4 min.", "r²SCAN single point (16 atoms, 768 k-points): 26 s on 16 vCPUs (Intel Xeon).", "r²SCAN relaxation, 2 runs (16 atoms, 4 steps): 20 s (243 k-points) and 65 s (768 k-points) on 16 vCPUs (Intel Xeon).", "r²SCAN single point with band energies (16 atoms, 196 k-points, bands at 102 k-points): 35 s on 16 vCPUs (Intel Xeon).", "Together these used 49 vCPU-minutes."]}}